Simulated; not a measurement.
{"material": "amorphous Ni₄₄Ta₃₁B₁₈P₇", "nominal_atomic_percent": {"B": 18.0, "Ni": 44.0, "P": 7.0, "Ta": 31.0}, "how_its_cells_were_made": "The learned potential PET-MAD-S 1.6 cooled 6 melts of about 100 atoms (starting temperature 4200 to 4500 K) at 110 to 120 K/ps, with its pressure corrected to DFT's, to 45% of their starting temperature, and then to 300 K in a few ps. VASP, in r²SCAN at one k-point, without spin, then relaxed each glass's atoms and volume at 0 K. So fast a quench leaves more disorder than a real glass has, and the composition may really crystallise or unmix.", "cell": "Number 1 of 6. One cell's values scatter about the glass's.", "atoms_in_the_cell": {"B": 18, "Ni": 44, "P": 7, "Ta": 31}, "structure": {"method": "A learned potential's quench, relaxed in r²SCAN by VASP.", "cubic_cell_side_angstrom": 10.644, "positions_angstrom": {"B": [[4.92, 9.86, 6.25], [3.82, 2.23, 7.11], [3.02, 8.34, 2.69], [5.0, 2.5, 4.06], [9.48, 8.2, 6.32], [7.69, 5.52, 7.87], [2.96, 6.7, 8.4], [6.97, 7.12, 1.04], [6.98, 9.09, 3.87], [2.35, 4.19, 4.21], [10.07, 8.53, 2.61], [0.22, 6.82, 2.73], [5.42, 7.37, 0.01], [8.27, 4.0, 3.77], [1.36, 2.62, 9.22], [0.85, 8.59, 10.31], [1.25, 1.66, 2.57], [2.6, 5.76, 5.05]], "Ni": [[2.18, 3.46, 2.36], [3.68, 6.07, 10.26], [9.06, 3.65, 1.9], [3.29, 0.27, 6.67], [8.1, 7.96, 2.58], [6.41, 3.83, 4.67], [9.98, 2.2, 8.74], [5.47, 5.55, 1.09], [3.44, 9.67, 4.48], [5.75, 9.63, 10.52], [4.3, 6.61, 4.17], [9.67, 0.42, 7.04], [10.27, 7.59, 4.57], [4.48, 4.28, 3.08], [1.99, 8.49, 8.5], [5.58, 1.72, 6.06], [0.4, 4.32, 8.4], [0.46, 5.09, 1.64], [9.45, 6.04, 8.56], [7.88, 7.6, 4.98], [1.28, 4.33, 6.02], [3.26, 8.42, 6.36], [3.17, 1.74, 8.85], [5.56, 8.43, 5.11], [9.58, 3.17, 6.64], [3.54, 10.26, 2.26], [9.24, 5.73, 3.15], [2.02, 7.66, 4.3], [10.34, 9.87, 0.85], [9.8, 1.24, 2.77], [3.71, 6.2, 6.67], [8.0, 8.86, 0.26], [0.88, 5.6, 4.08], [5.32, 2.93, 8.47], [7.6, 1.77, 7.63], [6.38, 1.65, 10.39], [1.21, 8.05, 1.61], [7.33, 6.87, 9.65], [7.04, 3.93, 6.93], [7.87, 7.46, 7.35], [4.09, 1.99, 2.27], [2.02, 4.07, 10.62], [3.71, 0.52, 0.1], [7.88, 5.31, 0.84]], "P": [[8.37, 1.93, 0.82], [0.02, 1.06, 5.04], [1.71, 0.39, 1.09], [9.9, 4.77, 10.42], [5.4, 0.5, 1.43], [7.24, 9.04, 8.86], [3.36, 10.1, 8.84]], "Ta": [[1.15, 10.03, 3.3], [4.96, 8.14, 8.28], [8.12, 1.97, 5.07], [9.05, 5.4, 5.76], [7.31, 9.9, 6.47], [8.61, 0.38, 9.53], [1.01, 0.23, 9.27], [2.87, 6.01, 2.06], [4.12, 3.95, 5.68], [5.53, 0.42, 8.3], [0.26, 2.38, 0.65], [6.74, 5.82, 3.27], [2.9, 4.27, 8.27], [5.62, 0.29, 3.99], [5.49, 5.44, 8.76], [7.84, 3.68, 9.41], [3.27, 8.49, 0.26], [10.62, 3.36, 3.92], [0.94, 9.57, 6.22], [9.62, 7.18, 0.68], [6.59, 2.83, 2.3], [9.92, 8.6, 8.62], [1.29, 2.09, 6.97], [9.12, 9.86, 4.37], [1.22, 6.38, 9.85], [0.98, 6.7, 6.85], [2.73, 1.69, 4.46], [7.67, 10.52, 2.02], [6.1, 6.12, 6.07], [5.34, 8.29, 2.33], [4.39, 3.49, 0.23]]}}, "density": {"method": "The volume that VASP's r²SCAN gave after the learned potential's quench.", "known_error": "Against 31 measured amorphous metals it was 3% high on average, and its root-mean-square error in a change was 9%.", "g_per_cm3": 11.8}, "resistivity": {"method": "Calculated by the Kubo–Greenwood formula, in r²SCAN without spin, by our plane-wave PAW DFT code, at 500 eV on a shifted 3×3×3 mesh. The formula's delta function is broadened to a half-width of 0.1 eV at 1/e of its height. The conductivity is averaged over the axes. The structure is VASP's relaxed one, with no thermal motion, so the temperature enters only by the Fermi function. Spin–orbit coupling, localisation beyond the cell, and a real sample's impurities, voids and surfaces are left out.", "known_error": "It narrowly missed our bar on 93 measured amorphous metals with under 40% of Mn, Fe and Co. It was about 10% low on average, and the root-mean-square error of the logarithm was 26% (32% among films), against 53% for one constant. By a split made afterwards, the 71 that are based on transition metals give 21% against 28%, with 83% of clearly different pairs in the right order, where our bar is 85%. All ten that measure over 300 µΩ cm came out at 0.4 to 0.7 of that. Only one of the 93 held nitrogen, and none was a boride or phosphide of an early transition metal.", "at_300_k_microohm_cm": 179.0, "at_other_broadenings_microohm_cm": {"0.05 eV": 184.0, "0.2 eV": 180.0, "0.4 eV": 177.0}, "notes_on_the_results": {"cautions": ["Among the checked alloys that were calculated at 100 to 200 µΩ cm, one constant did as well as this method (22%), so a small difference from another such alloy may not be real."]}}, "density_of_states": {"method": "Our sums over the same levels, in r²SCAN without spin, by our plane-wave PAW DFT code, each broadened by exp(−x²/s²) with s = 0.15 eV, and counting both spins.", "known_error": "It wasn't checked against measurements. A measured Sommerfeld coefficient is larger than the bare one, by the electrons' coupling to vibrations and spins.", "at_the_fermi_level_per_ev_and_atom": 0.61}, "run_times": ["r²SCAN ground state and Kubo–Greenwood sums in our DFT code (100 atoms): 241 s on 16 vCPUs (AMD EPYC)."]}